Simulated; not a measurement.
{"formula": "Rh2In5", "space_group": "C2/m", "property": "optical response and colour of a metal", "method": {"name": "r²SCAN", "program": "dft", "known_error": "In our tests on 21 metals, its reflectance near 633 nm missed the measured one by 4 percentage points in the median, but by 19 to 28 in copper, TiN and AuAl₂, and in an earlier test by 38 in VN."}, "notes": ["The spectrum is that of independent particles, without local fields or spin–orbit coupling. The free electrons' damping isn't calculated, but taken as 0.1 eV. The transitions between bands are smeared by 0.1 eV, and their lifetimes, which would smooth peaks and dips, are left out.", "A reflectance is a flat surface's at normal incidence, and the colour is that of its mirror reflection in daylight. They and ε are means over polarisations. The film is free-standing and has that mean ε, and the sunlight is AM1.5G. The sphere is far smaller than the wavelength, and a value for a range is a mean over photon energy.", "The lowest plasmon is taken as the first energy at which ε₁ rises through zero with an ε₂ under 2, or under 5 if that zero is sharp. The strongest peak of energy loss can lie far higher. Over 8 eV ε₁ often grazes zero, so the plasmon can be many eV wide, and another zero could have counted. Its energy hasn't been tested against measurement."], "caution": "The crystal's structure or ground state is in some doubt; see the notes after the results.", "structure": {"cell": {"a": 9.608, "b": 4.102, "c": 7.928, "beta": 114.33}, "sites": [["Rh", "4i", 0.3479, 0, 0.7886], ["In", "2a", 0, 0, 0], ["In", "4i", 0.1235, 0, 0.4349], ["In", "4i", 0.3511, 0, 0.182]], "relaxed_in": "r²SCAN", "starting_structure": "a calculated one from the Alexandria database"}, "values": {"unscreened_plasma_energy_of_free_electrons_eV": 4.07, "least_unscreened_plasma_energy_over_polarisations_eV": 3.13, "polarisation_of_plasmon_and_onset": "in the direction in which the crystal conducts best", "lowest_plasmon_eV": 12.68, "interband_onset_eV": null, "reflectance_percent": {"450 nm": 51, "550 nm": 54, "633 nm": 57, "650 nm": 58}, "permittivity_at_633_nm": {"ε1": -2.5, "ε2": 21}, "interband_ε2": {"0.5 eV": 59, "0.75 eV": 42, "1 eV": 36, "1.25 eV": 32, "1.5 eV": 30, "2 eV": 20, "3 eV": 16, "5 eV": 8.5}, "plasmonic_quality_−ε1/ε2_at_633_nm": 0.12, "colour_CIELAB": {"L*": 78, "a*": 2, "b*": 3, "C*": 4}, "sunlight_absorbed_by_an_opaque_piece_percent": 41, "daylight_through_a_10_nm_film_percent": 24, "width_of_hyperbolic_range_eV": 0.0, "absorption_of_a_small_sphere_in_water_um2_per_um3": {"400 to 700 nm": 14, "700 to 1350 nm": 4.5}, "mean_interband_ε2_from_800_to_2500_nm": 39}, "ground_state": {"method": "r²SCAN", "program": "dft", "energy_above_hull_meV_per_atom": 57, "magnetic_order": "none"}, "notes_on_the_results": {"notes": ["The free electrons' plasma energy is 4.07 eV (5.0 along b, 3.8 at 16° from c and 3.1 at 40° from a). The plasmon is given for light polarised in the direction in which the crystal conducts best. With the transitions between bands, the lowest plasmon lies at 12.68 eV, where that polarisation's ε₁ rises through zero and ε₂, with the free electrons' part, is 0.70.", "Up to 8 eV, the mean ε₂ of the transitions between bands has a local peak of 60 at 0.5 eV. For light polarised in the direction in which the crystal conducts best, the ε₂ of the transitions between bands is already over 1 at 0.3 eV, the lowest energy that is looked at, so no onset is given. A clear window, in which it stays under 1 just above the plasmon, is looked for only where the plasmon lies under 5 eV.", "At 633 nm, by axis, ε is −8.1 + 19i along b, −2.7 + 21i at 46° from c and 3.3 + 23i at 22° from a. Depending on the polarisation, the reflectance runs from 52 to 62%, a contrast of 11 points by the unrounded values.", "The absorption of a small sphere of it in water has no strong, clear peak between 0.5 and 5 eV, but rises to 62 μm² per μm³ by 5 eV. The sphere's plasmon needs ε₁ near −3.5 and a small ε₂.", "From 0.34 eV to 3.44 eV, ε₁ is negative for one polarisation and positive for another. But to count as hyperbolic it has to be larger in size than ε₂ in both, and no such range is 0.05 eV wide. Within that stretch it comes nearest at 1.00 eV, where ε is −13 + 34i along b and 14 + 38i perpendicular to the bc plane.", "The remaining notes are on the crystal's structure and ground state.", "Learned potentials relaxed some other structures of this formula and put them higher, and DFT didn't calculate them, so one may still be lower."]}, "run_times": {"this_property": ["r²SCAN single point with independent-particle optics (7 atoms, 480 k-points, 240-point k-mesh for the optics, 103 bands, k·p interpolation between the k-points): 2.1 min on 4 vCPUs (AMD EPYC)."]}}